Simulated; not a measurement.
{"formula": "Cs2Ba2(CO3)3", "space_group": "I2_13", "property": "band gap under pressure", "method": {"name": "r²SCAN, from cells of slightly less and more volume with the shape and atoms relaxed, at 0 K", "program": "dft", "known_error": "In our tests of r²SCAN on nine mostly stiff crystals without moments, the gap's dE/d ln V was on average 1.0 eV from the measured one and its dE/dP 7 meV per GPa, though a soft crystal's error per GPa can be many times that."}, "notes": ["The remaining notes are on the crystal's structure and ground state.", "The gap in r²SCAN is typically 20 to 30% too narrow, by our tests."], "caution": "Some of these results are doubtful; see the notes after them.", "structure": {"cell": {"a": 10.364}, "sites": [["Cs", "8a", 0.0594, 0.0594, 0.0594], ["Ba", "8a", 0.2902, 0.2902, 0.2902], ["C", "12b", 0.4103, 0, 0.25], ["O", "12b", 0.2851, 0, 0.25], ["O", "24c", 0.0283, 0.1065, 0.7672]], "relaxed_in": "r²SCAN", "starting_structure": "a calculated one from the Materials Project"}, "values": {"gap_slope_with_pressure_meV_per_GPa": null, "gap_slope_with_log_volume_eV": null, "least_direct_gap_slope_with_log_volume_eV": null, "hydrostatic_bulk_modulus_GPa": 40.9}, "ground_state": {"method": "r²SCAN", "program": "dft", "energy_above_hull_meV_per_atom": 0, "band_gap_eV": 5.15, "magnetic_order": "none"}, "notes_on_the_results": {"notes": ["With 2% less and more volume (steps of 0.02 in ln V), and the shape and atoms relaxed, the pressure changes by +0.86 and −0.77 GPa, which is a bulk modulus of 40.9 GPa.", "The r²SCAN gap changes by +38 meV when squeezed and by −103 meV when stretched. Those make no single slope. The squeezed side alone gives a dE/d ln V of −1.89 eV and the stretched side −5.14, and neither counts as a result.", "The least direct gap changes by +37 meV when squeezed and by −67 meV when stretched. Those make no single slope. The squeezed side alone gives a dE/d ln V of −1.87 eV and the stretched side −3.36, and neither counts as a result."]}, "run_times": {"this_property": ["r²SCAN relaxation in a fixed cell, 3 runs (32 atoms, 5×5×5 k-mesh): from 24 s (4 steps) to 44 s (6 steps) on 16 vCPUs (AMD EPYC), summing to 97 s.", "r²SCAN single point with band energies, 3 runs (32 atoms, 3×3×3 k-mesh, bands at 10 k-points): 10 to 14 s each on 16 vCPUs (AMD EPYC), summing to 34 s.", "Together these used 35 vCPU-minutes."]}}